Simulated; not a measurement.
{"formula": "GaAlTeS", "space_group": "P3m1", "property": "large polarons", "method": {"name": "r²SCAN+rVV10, by Fröhlich's model and Feynman's solution of it, from the band masses, the Born charges and the vibrations at Γ, with the response to a field in r²SCAN", "program": "dft", "known_error": "In our tests on six simple semiconductors and halides, the electrons' coupling lay within 20% of the value that follows from measurements in five (listed by Devreese, arXiv:cond-mat/0004497) and was half of it in CuCl (whose measured phonon we took from memory), and holes, edges of d or f bands and compounds of Pb, Bi or Po weren't tested."}, "notes": ["Spin–orbit coupling is left out. Where an edge is made of the levels of Te, other than s levels, it can change that carrier's mass severalfold, and the other values change with the mass.", "Masses are in electron masses, at the polar phonons' energy from each band edge, and α is the Fröhlich coupling. The model leaves out short-range forces, which can trap a carrier whatever its α.", "The remaining notes are on the crystal's structure and ground state.", "The gap in r²SCAN+rVV10 is typically 20 to 30% too narrow, by our tests.", "With spin–orbit coupling a gap in r²SCAN+rVV10 is usually too narrow, so it needn't be nearer the real one than the gap without."], "caution": "Some of these results are doubtful; see the notes after them.", "values": {"electron_frohlich_coupling": null, "electron_polaron_binding_meV": null, "electron_polaron_mass_m_e": null, "hole_frohlich_coupling": 0.438, "hole_polaron_binding_meV": 17, "hole_polaron_mass_m_e": 0.54, "mean_longitudinal_polar_phonon_meV": 39}, "structure": {"cell": {"a": 3.842, "c": 8.163}, "sites": [["Ga", "1a", 0, 0, 0], ["Al", "1a", 0, 0, 0.3016], ["Te", "1b", "1/3", "2/3", 0.8325], ["S", "1c", "2/3", "1/3", 0.4104]], "relaxed_in": "r²SCAN+rVV10", "starting_structure": "a calculated one from the Alexandria database"}, "ground_state": {"method": "r²SCAN+rVV10", "program": "dft", "energy_above_hull_meV_per_atom": 107, "magnetic_order": "none"}, "notes_on_the_results": {"notes": ["ε∞ is 6.82 and ε₀ is 8.88, and 1/ε∞ − 1/ε₀, as a mean over directions, is 0.0324. The longitudinal polar modes that screen most lie between 25 and 50 meV.", "Electrons, at L: the conductivity mass is 0.52, and α uses ⟨√m⟩² = 0.59. Summed over the polar modes, α is 0.47, and with a mean phonon of 39 meV the length √(ħ/2mω) is 12.8 Å. The polaron is bound by 18.5 meV, and its mass is 0.57. With the band's anisotropy, the coupling adds to the polaron's mass, to first order, as α = 0.55 would in a round band. By direction and band, the masses run from about 0.31 to 2.5 or more, so one mass stands for them only roughly. The conductivity mass and the polaron's mass are unsure, since they depend on how the band is interpolated and averaged between the calculated directions. None of these numbers for the electrons counts as a value, since in r²SCAN+rVV10 another valley at M, or a flat stretch of the band, lies within 0.05 eV of their edge, and the model leaves that out.", "Holes, at A: the conductivity mass is 0.48, and α uses ⟨√m⟩² = 0.61, over 2 bands. Summed over the polar modes, α is 0.44, and with a mean phonon of 39 meV the length √(ħ/2mω) is 12.6 Å. The polaron is bound by 17.3 meV, and its mass is 0.54. With the band's anisotropy, the coupling adds to the polaron's mass, to first order, as α = 0.64 would in a round band. By direction and band, the masses run from about 0.11 to 59 or more, so one mass stands for them only roughly.", "Each band within 0.12 eV of an edge is calculated out to 0.4 Å⁻¹ from it, and interpolated smoothly between the calculated directions. The conductivity mass is from the carriers' mean squared speed in those bands, by Boltzmann's weights. Their kT is set to two fifths of the phonons' energy, so that a parabolic band's current would be carried at that energy.", "For the coupling and the range of masses, a band is taken as a parabola in each direction, which understates α and the polaron's mass where it flattens further out. Where it doesn't reach the phonons' energy, the parabola is fitted where it comes nearest to that, and is rough. In the coupling, a split-off band counts by its Boltzmann factor at 300 K, or is left out if it's over 0.04 eV away and flat in some direction. A polaron's mass is the conductivity mass times the factor that Feynman's whole solution gives for the ellipsoid that best fits its band.", "With so narrow a calculated gap, ε∞ and a light band's mass can be far off, and the polarons' values with them."]}, "run_times": {"this_property": ["r²SCAN+rVV10 finite-difference Γ-point phonons with their ground state (4 atoms, 243 k-points): 30 s on 16 vCPUs (Intel Xeon).", "r²SCAN DFPT permittivity and Born charges with their ground state (4 atoms, 243 k-points, further k-points of its own for the field's response): 36 s on 4 vCPUs (AMD EPYC).", "r²SCAN+rVV10 single point with band energies, 5 runs (4 atoms, 108 k-points): from 2 s (bands at 1 k-point) to 4 s (bands at 35 k-points) on 4 vCPUs (AMD EPYC), summing to 17 s.", "r²SCAN+rVV10 single point with band energies (4 atoms, 108 k-points, bands at 169 k-points): 15 s on 4 vCPUs (Intel Xeon).", "Together these used 13 vCPU-minutes."]}}